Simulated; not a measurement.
{"formula": "CaLa3Si8", "space_group": "P-4m2", "property": "Bader charges", "method": {"name": "r²SCAN, with Bader's analysis of the density", "program": "our DFT code", "known_error": "In our tests on over 100 crystals, our DFT code's and VASP's mean charges of an element differed by 0.01 e in the median, and by about 0.3 e at most, in perchlorates, where our DFT code's match a calculation with all the electrons."}, "notes": ["A Bader charge is not an oxidation state: in a salt it's usually smaller, and in an alloy it also counts how the atoms share the space.", "Our own script averages the atoms' charges, and gives any maximum of the density on a bond between two like atoms of a non-metal or metalloid to those atoms.", "Electrons between the atoms, as in an electride, count as an atom's unless the density has a maximum there."], "structure": {"cell": {"a": 4.38, "c": 13.526}, "sites": [["Ca", "1a", 0, 0, 0], ["La", "1c", 0.5, 0.5, 0.5], ["La", "2g", 0, 0.5, 0.2474], ["Si", "2e", 0, 0, 0.4142], ["Si", "2f", 0.5, 0.5, 0.0852], ["Si", "2g", 0, 0.5, 0.6658], ["Si", "2g", 0, 0.5, 0.8371]], "relaxed_in": "r²SCAN", "starting_structure": "a calculated one from the Materials Project"}, "values": {"mean_charges_e": {"Ca": 1.38, "La": 1.43, "Si": -0.71}, "mean_basin_volumes_Å3": {"Ca": 14.2, "La": 22.4, "Si": 22.3}}, "ground_state": {"method": "r²SCAN", "program": "our DFT code", "energy_above_hull_meV_per_atom": 3, "magnetic_order": "none"}, "run_times": {"this_property": ["Our DFT code, r²SCAN single point with Bader charges (12 atoms, 384 k-points): 31 s on 4 vCPUs (AMD EPYC)."]}}